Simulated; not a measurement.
{"formula": "CdSe", "space_group": "P6_3mc", "property": "the electronic and static permittivities, Born charges and optical vibrations at Γ", "method": {"name": "the dielectric response, starting from the crystal as relaxed in r²SCAN+D3", "program": "our DFT code", "run_in": "r²SCAN+D3", "as_run": ["Our DFT code calculated the response to a field and the vibrations at Γ by perturbation theory in r²SCAN+D3, for the relaxed crystal. The k-mesh may be coarse for the vibrations. It wasn't refined further, since a small error in their forces would change the static permittivity by under 4%."], "by_quantity": ["birefringence: r²SCAN+D3, of the electrons alone, at long wavelengths; in size", "refractive index: r²SCAN+D3, of the electrons alone, at long wavelengths"], "in_general": "Perturbation theory gives the electronic permittivity and, except in most magnets, the Born charges. Where it can't take the ground state's functional, another stands in. Harmonic vibrations give the ions' part. Against measurements, r²SCAN's electronic permittivity was typically 5% off (HSE06's 2%), at worst 31% high or 66% low, and the top frequency 3%. Across 120 crystals, r²SCAN's static permittivity was typically 4% off below 20, and 21% above. Our DFT code gives the electrons' response and force constants. A repeat uses VASP. Our own scripts take slopes where runs give only forces or Berry phases, impose symmetry and sum rules, find the modes, and apply Gonze and Lee's formulas.", "caveats": ["In our tests r²SCAN's ε∞ was 7% above measurement in GaAs, but 29% in Cu₂O, whose band edge has d states."]}, "caution": "Some of these results are doubtful; see the notes after them.", "structure": {"cell": {"a": 4.317, "c": 7.041}, "sites": [["Cd", "2b", "1/3", "2/3", 0], ["Se", "2b", "1/3", "2/3", 0.3759]], "relaxed_in": "r²SCAN+D3", "starting_structure": "a measured one from the Crystallography Open Database"}, "values": {"electronic_permittivity": 6.36, "static_permittivity": 9.6, "refractive_index": 2.522, "birefringence": 0.017, "lowest_optical_vibration_at_Γ_in_cm⁻¹": 32, "highest_vibration_at_Γ_without_the_longitudinal_shift_in_cm⁻¹": 189, "highest_vibration_at_Γ_with_the_longitudinal_shift_in_cm⁻¹": 207}, "notes_on_the_results": {"notes": ["Our DFT code calculated the response to a field and the vibrations at Γ by perturbation theory in r²SCAN+D3, for the relaxed crystal. The k-mesh may be coarse for the vibrations. It wasn't refined further, since a small error in their forces would change the static permittivity by under 4%.", "Electronic permittivity ε∞, with the ions held: 6.33 in the plane of a and b and 6.42 along c, with a mean of 6.36. Well below the gap and above the vibrations, the mean gives a refractive index of 2.522, and the birefringence is 0.017, with the higher index for a field along c. In r²SCAN+D3, whose gaps are usually too narrow, the least direct gap is only 1.14 eV, so the index and the figures that follow from it may be too large. In our tests r²SCAN's ε∞ was 7% above measurement in GaAs, but 29% in Cu₂O, whose band edge has d states.", "Born charges in e, as means over directions: Cd +2.21, Se −2.21. For a shift and a field along c they are +2.27 and −2.27.", "Static permittivity, with the ions free and the cell held: 9.41 in the plane of a and b and 9.94 along c, with a mean of 9.59. Of the 3.22 that the ions add to the mean, 2.05 comes from the vibration at 170 cm⁻¹ (kinetic energy 59% Se and 41% Cd) and 1.18 from that at 165 cm⁻¹ (59% Se and 41% Cd). The polar vibrations' mean frequency, weighted by what each adds and taken over inverse squares, is 168 cm⁻¹.", "Optical vibrations at Γ, without the longitudinal shift, in cm⁻¹: 32 (×2), 123, 165*, 170* (×2), 173 (×2), 189. Those marked * are infrared-active. The lowest one's kinetic energy is 65% Cd and 35% Se, and the highest one's 85% Se and 15% Cd. With the field that a long polar wave brings, the highest frequency in any direction is 207 cm⁻¹, and that vibration's kinetic energy is 59% Se and 41% Cd."], "on_the_method": {"caveats": ["In r²SCAN+D3, whose gaps are usually too narrow, the least direct gap is only 1.14 eV, so the index and the figures that follow from it may be too large."]}}, "run_times": {"this_calculation": ["Our DFT code, r²SCAN+D3 DFPT Γ-point phonons, permittivity and Born charges with their ground state (4 atoms, 245 k-points, 1,568-point k-mesh for the field's response in a reduced basis): 6.2 min on 4 vCPUs (Intel Xeon)."]}}